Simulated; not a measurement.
{"formula": "C2H8AsNO6", "space_group": "P2_1/c", "property": "electric field gradients and quadrupole couplings", "method": {"name": "r²SCAN+rVV10", "program": "dft", "known_error": "In our tests on 74 crystals, 83 quadrupole couplings of various elements lay typically 10% from the measured ones, and within 25% four times in five, though small ones can be far off."}, "notes": ["The gradients are for atoms at rest. Vzz is the tensor's principal value of largest size. A coupling is the size of eQVzz/h, for the isotope's tabulated quadrupole moment Q (Stone, IAEA, INDC(NDS)-0833, 2021). A site's number counts its element's sites in the structure's order.", "Our tests had no ²H, and no ¹⁴N in a molecule. Where water or a CH₃, NH₃ or NH₄ group turns, a measured coupling is an average, and can be far smaller.", "The remaining notes are on the crystal's structure and ground state.", "In a crystal of molecules, the gap in r²SCAN+rVV10 was typically 35 to 45% narrower than by G₀W₀ in our tests."], "caution": "Some of these results are doubtful; see the notes after them.", "values": {"sites": {"C1": {"Vzz_1e21_V_per_m2": 3.62, "asymmetry": 0.36}, "C2": {"Vzz_1e21_V_per_m2": 3.79, "asymmetry": 0.69}, "H1": {"Vzz_1e21_V_per_m2": 2.45, "asymmetry": 0.16, "isotope": "2H", "quadrupole_coupling_size_MHz": 0.169, "highest_NQR_line_MHz": 0.133}, "H2": {"Vzz_1e21_V_per_m2": 2.7, "asymmetry": 0.08, "isotope": "2H", "quadrupole_coupling_size_MHz": 0.187, "highest_NQR_line_MHz": 0.143}, "H3": {"Vzz_1e21_V_per_m2": 2.54, "asymmetry": 0.07, "isotope": "2H", "quadrupole_coupling_size_MHz": 0.176, "highest_NQR_line_MHz": 0.135}, "H4": {"Vzz_1e21_V_per_m2": 1.82, "asymmetry": 0.19, "isotope": "2H", "quadrupole_coupling_size_MHz": 0.126, "highest_NQR_line_MHz": 0.101}, "H5": {"Vzz_1e21_V_per_m2": 2.47, "asymmetry": 0.04, "isotope": "2H", "quadrupole_coupling_size_MHz": 0.171, "highest_NQR_line_MHz": 0.13}, "H6": {"Vzz_1e21_V_per_m2": 3.02, "asymmetry": 0.04, "isotope": "2H", "quadrupole_coupling_size_MHz": 0.208, "highest_NQR_line_MHz": 0.158}, "H7": {"Vzz_1e21_V_per_m2": 2.58, "asymmetry": 0.12, "isotope": "2H", "quadrupole_coupling_size_MHz": 0.179, "highest_NQR_line_MHz": 0.139}, "H8": {"Vzz_1e21_V_per_m2": 2.47, "asymmetry": 0.08, "isotope": "2H", "quadrupole_coupling_size_MHz": 0.171, "highest_NQR_line_MHz": 0.132}, "As": {"Vzz_1e21_V_per_m2": 7.94, "asymmetry": 0.72, "Vzz_axis": "at 83° to its shortest bond (to O)", "isotope": "75As", "quadrupole_coupling_size_MHz": 59.7, "highest_NQR_line_MHz": 32.3}, "O1": {"Vzz_1e21_V_per_m2": 12.4, "asymmetry": 0.94, "isotope": "17O", "quadrupole_coupling_size_MHz": 7.71, "highest_NQR_line_MHz": 2.06}, "O2": {"Vzz_1e21_V_per_m2": 13.6, "asymmetry": 0.19, "isotope": "17O", "quadrupole_coupling_size_MHz": 8.43, "highest_NQR_line_MHz": 2.51}, "O3": {"Vzz_1e21_V_per_m2": 11.7, "asymmetry": 0.15, "isotope": "17O", "quadrupole_coupling_size_MHz": 7.22, "highest_NQR_line_MHz": 2.15}, "O4": {"Vzz_1e21_V_per_m2": 12.8, "asymmetry": 0.13, "isotope": "17O", "quadrupole_coupling_size_MHz": 7.9, "highest_NQR_line_MHz": 2.36}, "O5": {"Vzz_1e21_V_per_m2": 12.8, "asymmetry": 0.9, "isotope": "17O", "quadrupole_coupling_size_MHz": 7.92, "highest_NQR_line_MHz": 2.13}, "O6": {"Vzz_1e21_V_per_m2": -14.6, "asymmetry": 0.14, "isotope": "17O", "quadrupole_coupling_size_MHz": 9.02, "highest_NQR_line_MHz": 2.7}, "N": {"Vzz_1e21_V_per_m2": 2.72, "asymmetry": 0.21, "isotope": "14N", "quadrupole_coupling_size_MHz": 1.34, "highest_NQR_line_MHz": 1.08}}}, "structure": {"cell": {"a": 7.789, "b": 4.671, "c": 17.363, "beta": 91.82}, "sites": [["C", "4e", 0.2064, 0.2348, 0.0696], ["C", "4e", 0.2817, 0.1346, 0.4989], ["H", "4e", -0.0042, 0.2068, 0.8167], ["H", "4e", 0.091, 0.1158, 0.0524], ["H", "4e", 0.1708, 0.1037, 0.6114], ["H", "4e", 0.2619, 0.6687, 0.9266], ["H", "4e", 0.2814, 0.5884, 0.6486], ["H", "4e", 0.3845, 0.5927, 0.5647], ["H", "4e", 0.3698, 0.0828, 0.308], ["H", "4e", 0.4383, 0.1472, 0.1294], ["As", "4e", 0.25, 0.5319, 0.2944], ["O", "4e", 0.0902, 0.1112, 0.8487], ["O", "4e", 0.1786, 0.6612, 0.2105], ["O", "4e", 0.2094, 0.6082, 0.9781], ["O", "4e", 0.3465, 0.7231, 0.8513], ["O", "4e", 0.392, 0.2415, 0.7762], ["O", "4e", 0.3974, 0.2497, 0.965], ["N", "4e", 0.3332, 0.0372, 0.1057]], "relaxed_in": "r²SCAN+rVV10", "starting_structure": "a measured one from the Crystallography Open Database"}, "ground_state": {"method": "r²SCAN+rVV10", "program": "dft", "energy_above_hull_meV_per_atom": 103, "magnetic_order": "none"}, "notes_on_the_results": {"notes": ["By Löwdin's projections, As's p orbital along the axis of Vzz holds 0.65 electrons, and the two across it 0.66 each on average. These counts move charge from anions to cations, so they compare only between sites with like neighbours, and to about 0.03 electron. In our tests an imbalance of under 0.2 electron followed the gradient poorly.", "Where the asymmetry is near 1, Vzz's sign and axis say little."]}, "run_times": {"this_property": ["r²SCAN+rVV10 single point with electric field gradients (72 atoms, 70 k-points): 37 s on 16 vCPUs (Intel Xeon).", "r²SCAN+rVV10 single point (72 atoms, 70 k-points): 70 s on 16 vCPUs (Intel Xeon).", "Together these used 29 vCPU-minutes."]}}